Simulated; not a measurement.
{"formula": "CaAu8", "space_group": "I4/mmm", "property": "optical response and colour of a metal", "method": {"name": "r²SCAN", "program": "dft", "known_error": "In our tests on 21 metals, its reflectance near 633 nm missed the measured one by 4 percentage points in the median, but by 19 to 28 in copper, TiN and AuAl₂, and in an earlier test by 38 in VN."}, "notes": ["The spectrum is that of independent particles, without local fields or spin–orbit coupling. The free electrons' damping isn't calculated, but taken as 0.1 eV. The transitions between bands are smeared by 0.1 eV, and their lifetimes, which would smooth peaks and dips, are left out.", "A reflectance is a flat surface's at normal incidence, and the colour is that of its mirror reflection in daylight. They and ε are means over polarisations. The film is free-standing and has that mean ε, and the sunlight is AM1.5G. The sphere is far smaller than the wavelength, and a value for a range is a mean over photon energy.", "r²SCAN puts the filled d bands of Au too high, so any transitions from them begin too low, in a true metal by some tenths of an eV.", "The lowest plasmon is taken as the first energy at which ε₁ rises through zero with an ε₂ under 2, or under 5 if that zero is sharp."], "structure": {"cell": {"a": 8.737, "c": 4.331}, "sites": [["Ca", "2a", 0, 0, 0], ["Au", "8h", 0.3314, 0.3314, 0], ["Au", "8i", 0.3358, 0, 0]], "relaxed_in": "r²SCAN", "starting_structure": "a calculated one from the Alexandria database"}, "values": {"unscreened_plasma_energy_of_free_electrons_eV": 6.05, "least_unscreened_plasma_energy_over_polarisations_eV": 5.72, "polarisation_of_plasmon_and_onset": "along c", "lowest_plasmon_eV": null, "interband_onset_eV": null, "reflectance_percent": {"450 nm": 44, "550 nm": 69, "633 nm": 77, "650 nm": 77}, "permittivity_at_633_nm": {"ε1": -13, "ε2": 8.1}, "interband_ε2": {"0.5 eV": 152, "0.75 eV": 70, "1 eV": 31, "1.25 eV": 15, "1.5 eV": 9.5, "2 eV": 7.2, "3 eV": 6.7, "5 eV": 5.5}, "plasmonic_quality_−ε1/ε2_at_633_nm": 1.6, "colour_CIELAB": {"L*": 86, "a*": 0, "b*": 22, "C*": 22}, "sunlight_absorbed_by_an_opaque_piece_percent": 25, "daylight_through_a_10_nm_film_percent": 47, "width_of_hyperbolic_range_eV": 0.0, "absorption_of_a_small_sphere_in_water_um2_per_um3": {"400 to 700 nm": 32, "700 to 1350 nm": 2.5}, "mean_interband_ε2_from_800_to_2500_nm": 45}, "ground_state": {"method": "r²SCAN", "program": "dft", "energy_above_hull_meV_per_atom": 71, "magnetic_order": "none"}, "notes_on_the_results": {"notes": ["The free electrons' plasma energy is 6.05 eV (5.7 across c and 6.7 along c). The plasmon is given for light polarised along c, where the crystal conducts best. That polarisation's ε₁ first rises through zero at 5.06 eV, but with an ε₂ of 5.4 that is too damped to count as a plasmon. That polarisation has no plasmon up to 24 eV.", "Up to 8 eV, the mean ε₂ of the transitions between bands has a local peak of 7.1 at 3.3 eV. For light polarised along c, the ε₂ of the transitions between bands is already over 1 at 0.3 eV, the lowest energy that is looked at, so no onset is given.", "The absorption of a small sphere of it in water has no strong, clear peak between 0.5 and 5 eV, but rises to 69 μm² per μm³ by 5 eV. The sphere's plasmon needs ε₁ near −3.5 and a small ε₂.", "From 5.68 eV to 6.43 eV, ε₁ is negative for one polarisation and positive for another, and that is the widest of several such stretches. But to count as hyperbolic it has to be larger in size than ε₂ in both, and no such range is 0.05 eV wide. Within that stretch it comes nearest at 5.76 eV, where ε is 0.21 + 4.6i across c and −0.20 + 4.8i along c."]}, "run_times": {"this_property": ["r²SCAN single point with independent-particle optics (9 atoms, 360 k-points, 138 bands, k·p interpolation between the k-points): 54 s on 4 vCPUs (AMD EPYC)."]}}